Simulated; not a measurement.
{"formula": "La6NiRuIn2", "space_group": "R-3", "property": "plasma frequency and Fermi velocity", "method": {"name": "r²SCAN", "program": "The DFT code and BoltzTraP2 26.3.1", "known_error": "In our tests on 28 metals, its plasma frequencies missed the measured ones by 13% in the median and were mostly too high, most of all in the magnets Fe and FeSn, at 1.7 and 2.6 times the measured."}, "notes": ["BoltzTraP2 interpolated the bands from 868 irreducible k-points. The sums over the Fermi surface are at 300 K, without spin–orbit coupling. The plasma frequency is Drude's, unscreened. All electrons are taken to have one mean free path λ, which isn't calculated. Correlations that make electrons heavier are left out."], "structure": {"cell": {"a": 7.726, "c": 18.456}, "sites": [["La", "18f", 0.0008, 0.439, 0.2502], ["Ni", "3a", 0, 0, 0], ["Ru", "3b", 0, 0, 0.5], ["In", "6c", 0, 0, 0.2479]], "relaxed_in": "r²SCAN", "starting_structure": "a calculated one from the Alexandria database"}, "values": {"plasma_frequency_eV": 2.88, "rms_fermi_velocity_1e5_m_per_s": 3.51, "resistivity_times_mean_free_path_1e-16_ohm_m2": 22.1, "lowest_plasma_frequency_eV": 2.87, "highest_plasma_frequency_eV": 2.89, "resistivity_times_mean_free_path_along_best_axis_1e-16_ohm_m2": 21.7, "resistivity_times_mean_free_path_along_worst_axis_1e-16_ohm_m2": 23.2}, "ground_state": {"method": "r²SCAN", "program": "dft", "energy_above_hull_meV_per_atom": 66, "magnetic_order": "none"}, "notes_on_the_results": {"notes": ["The plasma frequency is 2.87 eV in the ab plane and 2.89 along c, with a root mean square of 2.88. On their own k-mesh, these sums have 0.82 states per eV and atom at the Fermi level.", "The resistivity times λ is 21.7 × 10⁻¹⁶ Ω m² in the ab plane and 23.2 along c, with a harmonic mean of 22.1.", "The remaining notes are on the crystal's structure and ground state.", "The crystal's relaxation began in space group P-1 with 10 atoms in the primitive cell, and ended within 0.03 Å of the higher symmetry of space group R-3."]}, "run_times": {"this_property": ["r²SCAN single point with band energies, 5 runs (10 atoms, 150 k-points): from 19 s (bands at 112 k-points) to 46 s (bands at 868 k-points) on 16 vCPUs, summing to 2.7 min.", "BoltzTraP2, band interpolation and Boltzmann transport, 3 runs (10 atoms, 9 bands): from 4 s (112 irreducible k-points) to 4 s (868 irreducible k-points) on 4 vCPUs (AMD EPYC), summing to 12 s.", "Together these used 44 vCPU-minutes."]}}